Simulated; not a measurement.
{"formula": "ErCoC", "space_group": "P4_2/mmc", "property": "electric field gradients and quadrupole couplings", "method": {"name": "r²SCAN", "program": "our DFT code", "known_error": "In our tests on 74 crystals, none a known magnet or with a U, 83 quadrupole couplings lay typically 10% from the measured ones, but small ones can be far off, and in four salts with nearly degenerate d orbitals Fe's Mössbauer splittings were mostly 1.6 to 3 times too large."}, "notes": ["The gradients are for atoms at rest. Vzz is the tensor's principal value of largest size. A coupling is the size of eQVzz/h, for the isotope's tabulated quadrupole moment Q (Stone, IAEA, INDC(NDS)-0833, 2021).", "The gradients are those of the magnetic state, whose order, uneven filling of the orbitals or slight distortion can give a site a gradient or an asymmetry that the structure's symmetry forbids. Where it makes a site's atoms differ, the largest is given. An NQR line leaves out the hyperfine field of that order, which would split it.", "In our tests on five metals of lanthanides with 4f in the core, each relaxed in both codes, our DFT code's and VASP's gradients at atoms other than the lanthanide and Pt differed by up to a quarter, and small ones and their asymmetries by more.", "Any hyperfine field from the 4f moments of Er is left out.", "The remaining notes are on the crystal's structure and ground state.", "Er is calculated as trivalent, with its 4f electrons held in the core, so their moment and levels are left out. Its PAW file is pslibrary's, regenerated with an added f projector that was set by agreement with VASP.", "r²SCAN can give a metal moments that are too large, or that the real one lacks, and can choose the wrong order."], "caution": "Some of these results are doubtful; see the notes after them.", "values": {"sites": {"Er": {"Vzz_1e21_V_per_m2": null}, "Co": {"Vzz_1e21_V_per_m2": -12.0, "asymmetry": 0.09, "Vzz_axis": "at right angles to c (towards a neighbouring C)", "isotope": "59Co", "quadrupole_coupling_size_MHz": 122, "highest_NQR_line_MHz": 26.2}, "C": {"Vzz_1e21_V_per_m2": -2.65, "asymmetry": 0.05}}}, "structure": {"cell": {"a": 3.612, "c": 6.781}, "sites": [["Er", "2e", 0, 0, 0.25], ["Co", "2b", 0.5, 0.5, 0], ["C", "2c", 0, 0.5, 0]], "relaxed_in": "r²SCAN", "starting_structure": "a calculated one from the Materials Project"}, "ground_state": {"method": "r²SCAN", "program": "our DFT code", "energy_above_hull_meV_per_atom": 0, "magnetic_order_without_4f_moments": "antiferromagnetic"}, "notes_on_the_results": {"notes": ["In 10²¹ V/m², Vzz comes out as −8.26 (asymmetry 0.06) at Er. That isn't given as a value, since the 4f electrons are frozen as a round shell, which leaves out their own gradient.", "Among the atoms of Co, Vzz lies along 2 different directions.", "By Löwdin's projections, Co's d orbitals hold 7.64 electrons, and dxy + dx²−y² − (dxz + dyz)/2 − dz² is +0.40, with z along the axis of Vzz. These counts move charge from anions to cations, so they compare only between sites with like neighbours, and to about 0.03 electron. A positive imbalance makes Vzz more positive, but uneven p orbitals, which aren't counted, often outweigh it.", "At C, a coarser mesh of k-points may change the gradient by up to a quarter, or by 0.04 × 10²¹ V/m² where it is small."]}, "run_times": {"this_property": ["Our DFT code, r²SCAN single point with electric field gradients, 2 runs (24 atoms, spin-polarised): 28 s (245 k-points) and 44 s (600 k-points) on 16 vCPUs (AMD EPYC).", "Our DFT code, r²SCAN single point (24 atoms, 245 k-points, spin-polarised): 64 s on 16 vCPUs (AMD EPYC).", "Together these used 36 vCPU-minutes."]}}